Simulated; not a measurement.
{"formula": "LiBaHgF6", "space_group": "P312", "property": "Bader charges", "method": {"name": "r²SCAN, with Bader's analysis of the density", "program": "our DFT code", "known_error": "In our tests on over 100 crystals, our DFT code's and VASP's mean charges of an element differed by 0.01 e in the median, and by about 0.3 e at most, in perchlorates, where our DFT code's match a calculation with all the electrons."}, "notes": ["A Bader charge is not an oxidation state: in a salt it's usually smaller, and in an alloy it also counts how the atoms share the space.", "Our own script averages the atoms' charges, and gives any maximum of the density on a bond between two like atoms of a non-metal or metalloid to those atoms.", "Electrons between the atoms, as in an electride, count as an atom's unless the density has a maximum there.", "The values leave out spin–orbit coupling.", "The remaining notes are on the crystal's structure and ground state.", "Without a U, r²SCAN can turn an insulating oxide or halide with moments into a metal.", "r²SCAN can give a metal moments that are too large, or that the real one lacks, and can choose the wrong order."], "caution": "The crystal's structure or ground state is in some doubt; see the notes after the results.", "structure": {"cell": {"a": 5.489, "c": 5.642}, "sites": [["Li", "1a", 0, 0, 0], ["Ba", "1d", "1/3", "2/3", 0.5], ["Hg", "1e", "2/3", "1/3", 0], ["F", "6l", 0.3137, 0.0305, 0.7874]], "relaxed_in": "r²SCAN", "starting_structure": "a calculated one from the Alexandria database"}, "values": {"mean_charges_e": {"Li": 0.92, "Ba": 1.77, "Hg": 1.55, "F": -0.71}, "mean_basin_volumes_Å3": {"Li": 3.0, "Ba": 26.4, "Hg": 16.1, "F": 16.6}}, "ground_state": {"method": "r²SCAN", "program": "our DFT code", "energy_above_hull_meV_per_atom": 76, "magnetic_order": "ferromagnetic", "kind_of_order_is_decided_in_this_method": false}, "notes_on_the_results": {"notes": ["The remaining notes are on the crystal's structure and ground state.", "The magnetic order is undecided, since the lowest states are too close to rank with confidence.", "The Hg ions lie on a symmetry axis and, by a rough count from the net moment, may have their d level partly filled. Uniform strains that split it led to no clearly lower state, but no run started from a Jahn–Teller distortion that alternates from ion to ion. So r²SCAN could have missed a gap that needs such a distortion, or an order of the orbitals or charges."]}, "run_times": {"this_property": ["Our DFT code, r²SCAN single point with Bader charges (9 atoms, 768 k-points, spin-polarised): 44 s on 16 vCPUs (Intel Xeon)."]}}